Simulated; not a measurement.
{"formula": "BaZr(PO4)2", "space_group": "C2/m", "property": "Bader charges", "method": {"name": "r²SCAN, with Bader's analysis of the density", "program": "our DFT code", "known_error": "In our tests on over 100 crystals, our DFT code's and VASP's mean charges of an element differed by 0.01 e in the median, and by about 0.3 e at most, in perchlorates, where our DFT code's match a calculation with all the electrons."}, "notes": ["Sites are numbered by element in the order of the structure's list, and are given only where an element's atoms differ by 0.05 e or more.", "A Bader charge is not an oxidation state: in a salt it's usually smaller, and in an alloy it also counts how the atoms share the space.", "Our own script averages the atoms' charges, and gives any maximum of the density on a bond between two like atoms of a non-metal or metalloid to those atoms.", "The remaining notes are on the crystal's structure and ground state.", "The gap in r²SCAN is typically 20 to 30% too narrow, by our tests."], "structure": {"cell": {"a": 8.565, "b": 5.334, "c": 7.911, "beta": 93.41}, "sites": [["Ba", "2a", 0, 0, 0], ["Zr", "2c", 0, 0, 0.5], ["P", "4i", 0.3638, 0, 0.7209], ["O", "4i", 0.2287, 0, 0.5846], ["O", "4i", 0.3124, 0, 0.9002], ["O", "8j", 0.0351, 0.2645, 0.3093]], "relaxed_in": "r²SCAN", "starting_structure": "a calculated one from the Materials Project"}, "values": {"mean_charges_e": {"Ba": 1.73, "Zr": 2.8, "P": 3.89, "O": -1.54}, "charges_of_unlike_sites_e": {"O1": -1.51, "O2": -1.58, "O3": -1.53}, "mean_basin_volumes_Å3": {"Ba": 25.7, "Zr": 10.0, "P": 2.8, "O": 16.8}}, "ground_state": {"method": "r²SCAN", "program": "our DFT code", "energy_above_hull_meV_per_atom": 0, "magnetic_order": "none"}, "notes_on_the_results": {"notes": ["The basins leave out 3% of the cell, where the density is under 0.001 electrons per bohr³."]}, "run_times": {"this_property": ["Our DFT code, r²SCAN single point with Bader charges (12 atoms, 240 k-points): 13 s on 4 vCPUs (AMD EPYC)."]}}